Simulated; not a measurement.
{"formula": "BaLa2S4", "space_group": "Cmcm", "property": "refractive index and optical absorption", "method": {"name": "r²SCAN+rVV10 by independent particles, moved to HSE06's gap, without excitons, local fields, phonons or spin–orbit coupling", "program": "dft", "known_error": "In our tests on 54 crystals with direct gaps over 1.2 eV, it missed the refractive index measured below the gap by 3% on average, while Abbe numbers were about a quarter too high, and absorption near the edge was often only half the measured."}, "notes": ["r²SCAN+rVV10 misplaces the f levels of La, so the transitions from or to them are unreliable.", "The onsets share the error of HSE06's gap. In our tests on 150 semiconductors to which it gave 1 to 4 eV, HSE06 missed the measured gap by 0.3 eV on average, and was up to about 1 eV too narrow in ionic ones.", "Coordinates of k are in the reciprocal axes of the conventional cell.", "The remaining notes are on the crystal's structure and ground state.", "The gap in r²SCAN+rVV10 is typically 20 to 30% too narrow, by our tests."], "caution": "The crystal's structure or ground state is in some doubt; see the notes after the results.", "structure": {"cell": {"a": 4.213, "b": 13.908, "c": 13.899}, "sites": [["Ba", "4c", 0, 0.1131, 0.25], ["La", "8f", 0, 0.3665, 0.0695], ["S", "4a", 0, 0, 0], ["S", "4c", 0, 0.4533, 0.25], ["S", "8f", 0, 0.2677, 0.6143]], "relaxed_in": "r²SCAN+rVV10", "starting_structure": "a calculated one from the Alexandria database"}, "values": {"refractive_index_at_long_wavelengths": 2.31, "electronic_permittivity": 5.35, "refractive_index_at_589_nm": 2.45, "refractive_index_at_589_nm_by_polarisation": {"along a": 2.47, "along b": 2.45, "along c": 2.42}, "birefringence_at_long_wavelengths": 0.035, "birefringence_at_589_nm": 0.053, "abbe_number": null, "onset_of_direct_absorption_at_1_per_μm_eV": 2.8, "onset_above_band_gap_eV": 0.37, "onset_of_direct_absorption_at_10_per_μm_eV": 3.57, "direct_absorption_at_589_nm_per_μm": 0, "efficiency_of_an_ideal_solar_cell_0.5_μm_thick_by_direct_absorption_percent": 6.2}, "ground_state": {"method": "r²SCAN+rVV10", "program": "dft", "energy_above_hull_meV_per_atom": 38, "magnetic_order": "none"}, "notes_on_the_results": {"notes": ["Every transition is moved up by 0.52 eV, which makes the least direct gap 2.53 eV, as in HSE06. The band gap in HSE06 is 2.43 eV, and without phonons nothing is absorbed between the two.", "The transition across r²SCAN+rVV10's least direct gap, at the zone-boundary point k = (0, 1, 0), is forbidden or nearly so: its Kane energy 2|p|²/m is under 0.01 eV. The first transition at that point whose mean Kane energy is 1 eV or more lies 0.78 eV higher.", "Some polarisation reaches 1 per μm at 2.71 eV, and at 3.25 eV all of them do, a spread of 0.54 eV. By axis, it is first reached at 2.71 eV along a, 2.77 eV along b and 3.25 eV along c.", "Up to 10 eV, the mean ε₂, smoothed by 0.1 eV, has peaks of 6.8 at 4.5 eV, 7.3 at 5.4 eV and 7.4 at 7.3 eV.", "The mean index rises by 0.1243 from 656 to 486 nm, for an Abbe number of 11.6, which doesn't count, since the crystal absorbs at or near those wavelengths.", "Sunlight (AM1.5G) offers 7.1 mA/cm² above the band gap of 2.43 eV, of which a film 500 nm thick on a mirror, with no reflection at its front, absorbs 3.2 by direct transitions. With only the radiative loss of a perfect absorber with that gap, a film's efficiency would be 6.2%.", "The remaining notes are on the crystal's structure and ground state.", "The crystal lies 38 meV per atom above another structure of this formula, one built by analogy with a form of BaNd₂S₄, in space group Pnma."]}, "run_times": {"this_property": ["HSE06 single point with band energies (14 atoms, 24 k-points, bands at 3 k-points): 19 s on 16 vCPUs (AMD EPYC).", "r²SCAN+rVV10 single point with independent-particle optics (14 atoms, 48 k-points, 24-point k-mesh for the optics, 186 bands, k·p interpolation between the k-points): 1.9 min on 4 vCPUs (AMD EPYC).", "r²SCAN+rVV10 single point with independent-particle optics (14 atoms, 48 k-points, 1 k-point for the optics, 85 empty bands): 36 s on 4 vCPUs (AMD EPYC).", "Together these used 15 vCPU-minutes."]}}